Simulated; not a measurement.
{"step": "AlH3I* + Cu* → AlH2I* + CuH*", "face": "η₂-CuAl(001)", "about": "Part of a network of reactions for the thermal atomic layer deposition of CuAl on itself. The slab was cut from the crystal at rev-vdW-DF2's lattice (a = 12.064, b = 4.085, c = 6.914 Å), and is 11.3 Å thick, with its lowest 70% of atoms held and Al and Cu outermost. That cell is monoclinic, with β = 124.9°. In rev-vdW-DF2 it had the lowest surface energy of 43 endings of 6 low-index faces that aren't polar, each in its smallest cell, at chemical potentials midway between those of the film's equilibria with its two neighbouring solids. In rev-vdW-DF2's tests of this slab with Cl, CO and an adatom, a finer k-mesh than the energies' moved an energy of adsorption by up to 0.02 eV (1.6%), a wider cell (where the site was the same) by 0.01 eV (1.1%), and more held layers by 0.05 eV (3.6%), where the percentages are of those energies' mean size. The film is taken to be this form of the crystal, though it may grow in another, or be amorphous.", "method": "Plane-wave PAW DFT in our DFT code. rev-vdW-DF2 made the structures and vibrations, from starts that learned potentials proposed, and r²SCAN+rVV10, optB88-vdW and RPBE are single points on those structures. optB88-vdW is close kin to rev-vdW-DF2, so their agreement shows little, and RPBE has no dispersion, so it binds large fragments too weakly. A star marks what is adsorbed. Each fragment is alone in its cell on a clean face, where a film that grows is crowded and rough. Energies are electronic, with no zero-point energy unless they say so. The slab is Al60Cu55, with its lowest 80 atoms held, in a cell of 1.23 nm² by 27.5 Å, with a dipole correction. Its k-mesh is 2×2 shifted for structures and 3×3 shifted for energies, which are extrapolated from a Gaussian smearing of 0.2 eV. Each energy had a search for lower electronic states. rev-vdW-DF2's also tested for a magnet, and the other methods have spin only where it found one. Wavenumbers are with the slab held still, so by the reduced mass the stretch of a bond to one of its atoms is too low, by up to about half where that atom is much the lighter. Reactants and products are each at their lowest found, and apart, from runs that aren't among those timed here. Atoms count as bonded within 1.22 times the sum of their covalent radii plus 0.1 Å, and hollows of different stacking aren't told apart.", "search": "The learned potential PET-MAD began 18 scans and 40 guesses with the bonds half made, and refined the lowest, which it also tried at 24 other places. Another learned potential climbed from 32 copies of the lowest tops. DFT tried 4 of the lowest paths, and a lower one may exist. Moves between sites and conformers are taken to be faster than the step. One calculator jumped between all these structures, which is the likely cause of any warning on its trajectory's energy.", "known_errors": ["Against 15 barriers of small molecules on Ru, Rh, Ir and NiAl, derived from measurements (three are those of functionals that match molecular beams, one of them RPBE), the mean absolute error was 0.41 eV (46% of the mean size) in rev-vdW-DF2, 0.50 (55%) in r²SCAN+rVV10, 0.35 (39%) in optB88-vdW and 0.16 (18%) in RPBE. On average rev-vdW-DF2 put the 7 from the gas 0.56 eV (77%) too low, the 5 splittings on the surface 0.29 eV (31%) too low and the 3 recombinations 0.28 eV (22%) too high. In rev-vdW-DF2, 29 differences between them of over 0.2 eV (0.87 on average) were 58% off, and 86% had the right sign. So rev-vdW-DF2 missed our pass mark (0.2 eV and 25%, with differences under 50% off and 85% right in sign). RPBE met it. Trends between faces are barely tested. No measured case had a halogen, a precursor or a large ligand, or was on Mo or a silicide.", "In all 26 whole reactions that were checked against tabulated enthalpies (of metal halides, carbonyls and RuO₄), all four methods put the way from the gaseous precursor to the film too far uphill, by a mean 1.6 to 1.9 eV a molecule (47% to 57% of the mean size). Their spread doesn't show this error, and how it's shared among the steps is unknown.", "A random 162 steps were searched again on PET-MAD alone, about three times as hard and from another seed. In rev-vdW-DF2 its top was over 0.1 eV lower (about 14% of a typical barrier) in 24, and that much higher in 11. Only 10 of the lower ones were converged saddles that lead to the products, and those were at most 0.5 eV lower.", "As a test of the program alone, VASP made r²SCAN+rVV10 single points on the same structures for 1099 steps of smaller fragments without spin. Its barriers differed from our DFT code's by a mean 0.004 eV (0.6% of their mean size), and by at most 0.03."], "outcome": "The top is a saddle that was converged on DFT's forces, with a negative curvature along its mode. DFT relaxations from its two sides gave the structures before and after it. Those could stop at 0.05 eV/Å, so either may be a shelf and no true minimum. It's the highest point of a path of several stages, not all of which DFT followed.", "top_above_the_reactants_eV": {"rev-vdW-DF2": 0.61, "r²SCAN+rVV10": 0.42, "optB88-vdW": 0.75, "RPBE": 0.71, "range": "0.33 eV, 53% of their mean size (0.33 eV without RPBE)"}, "reaction_energy_eV": {"rev-vdW-DF2": -0.29, "r²SCAN+rVV10": -0.4, "optB88-vdW": -0.25, "RPBE": -0.33, "range": "0.15 eV, 47% of their mean size (0.15 eV without RPBE)", "signs": "agree"}, "rates": {"about": "By transition-state theory, at kT/h over the highest in free energy of the top and the two sides, with no tunnelling, diffusion or count of equivalent paths. Where two fragments meet, a constant is per site, and is to be multiplied by both coverages. The adsorbate's atoms vibrate harmonically on a rigid slab, with imaginary modes and those under 50 cm⁻¹ raised to that, which understates the entropy of what is loosely bound.", "°C": [200, 300, 400], "forward": {"rev-vdW-DF2_zero_point_change_to_the_top_eV": -0.09, "rev-vdW-DF2_prefactor_over_the_top_at_300_°C_per_s": "1.4e+13", "log10_rate_constant_per_s": {"rev-vdW-DF2": [7.5, 8.6, 9.3], "r²SCAN+rVV10": [9.5, 10.2, 10.7], "optB88-vdW": [6.0, 7.3, 8.2], "RPBE": [6.5, 7.7, 8.6], "range": [3.5, 2.9, 2.5], "range_without_RPBE": [3.5, 2.9, 2.5]}}, "backward": {"rev-vdW-DF2_zero_point_change_to_the_top_eV": -0.08, "rev-vdW-DF2_prefactor_over_the_top_at_300_°C_per_s": "9.1e+12", "log10_rate_constant_per_s": {"rev-vdW-DF2": [4.1, 5.7, 6.8], "r²SCAN+rVV10": [4.9, 6.4, 7.4], "optB88-vdW": [3.0, 4.8, 6.1], "RPBE": [2.7, 4.5, 5.8], "range": [2.2, 1.9, 1.6], "range_without_RPBE": [1.9, 1.6, 1.3]}}}, "in_rev-vdW-DF2": {"apart": {"AlH3I*": "Al to 3 Al and 2 Cu; H to 1 Al (×3)", "Cu*": "Cu to 3 Al and 2 Cu", "AlH2I*": "Al to 3 Al and 2 Cu; H to 1 Al (×2)", "CuH*": "Cu to 3 Al and 2 Cu; H to 1 Al"}, "along_the_path": {"before": {"eV_against_the_top_on_the_structures_mesh": -0.17, "parting_Al1–H2_Å": 2.1, "forming_H2–Cu6_Å": 1.76, "bonded": "Al to 2 Al and 1 Cu; H to 1 Al (×2); I to 1 Al; Cu to 2 Al and 2 Cu"}, "top": {"eV_against_the_top_on_the_structures_mesh": 0.0, "parting_Al1–H2_Å": 3.05, "forming_H2–Cu6_Å": 1.63, "bonded": "Al to 2 Al and 1 Cu; H to 1 Al (×2); I to 1 Al; Cu to 2 Al and 2 Cu"}, "after": {"eV_against_the_top_on_the_structures_mesh": -0.19, "parting_Al1–H2_Å": 3.79, "forming_H2–Cu6_Å": 1.64, "bonded": "Al to 2 Al and 1 Cu; H to 1 Cu; H to 1 Al; I to 1 Al; Cu to 2 Al and 2 Cu"}}, "at_the_top": {"bonds_to_the_slab_Å": {"Al1–Cu(s)": [2.5], "Al1–Al(s)": [2.73, 2.82], "H2–Al(s)": [1.92], "H4–Al(s)": [1.81], "I5–Al(s)": [2.82], "Cu6–Al(s)": [2.39, 2.39], "Cu6–Cu(s)": [2.6, 2.66]}, "own_bonds_Å": {"Al1–H3": 1.76, "Al1–H4": 1.72, "Al1–I5": 2.66, "Al1–Cu6": 2.38, "H2–Cu6": 1.63, "H3–Cu6": 1.69}, "bader_charge_e": -1.31, "bader_charges_e": {"Al1": 1.8, "H2": -0.45, "H3": -0.57, "H4": -0.84, "I5": -0.73, "Cu6": -0.52}, "work_function_eV": {"clean": 4.09, "with_it": 4.3}, "d_band_centre_of_the_bonded_atoms_when_clean_eV": -3.45, "largest_move_of_a_slab_atom_Å": 0.31, "wavenumbers_cm-1": "365i 36 56 74 104 139 159 160 240 310 471 581 736 976 1115 1290 1320 1405", "structure_Å": "Al1 0.00 0.00 1.81; H2 -2.45 1.81 1.55; H3 -0.16 1.31 2.97; H4 1.40 -1.01 1.81; I5 -1.45 -1.95 2.87; Cu6 -0.88 2.21 1.74; Al(s) -1.85 0.99 -0.08; Al(s) 1.86 -0.95 0.06; Cu(s) 0.73 1.39 -0.13; Al(s) -1.55 -2.65 0.14; Cu(s) -2.64 3.37 0.11; Al(s) -0.09 3.79 0.13"}}, "run_times": ["a search for a fragment's poses with the learned potential PET-MAD (120 atoms): 238 s on 16 vCPUs (Intel Xeon).", "a search for a step's saddles with the learned potential PET-MAD (121 atoms): 2,207 s on 16 vCPUs (Intel Xeon).", "rev-vdW-DF2 search for a saddle and its ends in our DFT code, with the learned potential PET-MAD choosing the steps, 2 runs (121 atoms): 419 to 1,094 s each on 16 vCPUs (AMD EPYC).", "rev-vdW-DF2 relaxation of a slab in our DFT code (115 atoms): 109 s on 16 vCPUs (Intel Xeon).", "rev-vdW-DF2 single point on a slab in our DFT code, with a search for lower electronic states, 3 runs (115 to 121 atoms): 61 to 696 s each on 16 vCPUs (AMD EPYC, Intel Xeon).", "r²SCAN+rVV10 single point on a slab in our DFT code, with a search for lower electronic states, 2 runs (115 to 121 atoms): 171 to 309 s each on 16 vCPUs (AMD EPYC, Intel Xeon).", "optB88-vdW single point on a slab in our DFT code, with a search for lower electronic states, 2 runs (115 to 121 atoms): 159 to 266 s each on 16 vCPUs (Intel Xeon).", "RPBE single point on a slab in our DFT code, with a search for lower electronic states, 2 runs (115 to 121 atoms): 43 to 116 s each on 16 vCPUs (AMD EPYC, Intel Xeon).", "searches for saddles and their ends with a learned potential, and not DFT (121 atoms): 26 s on one shared H100.", "rev-vdW-DF2 force constants of an adsorbate by finite differences in our DFT code (121 atoms): 760 s on 16 vCPUs (AMD EPYC)."]}